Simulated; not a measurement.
{"formula": "CsRbNpF6", "space_group": "P-31c", "property": "magnetic ground state among collinear orders", "method": {"name": "r²SCAN+U (U = 1 eV on Np)", "program": "dft", "known_error": "Our tests don't give its error for the magnetic order of a compound of Np or Pu, and it can choose the wrong order, or give one to a crystal that really has none."}, "notes": ["The moments are spins alone, and a site's is that within a sphere whose radius is about 0.4 of its atom's shortest bond.", "The values with spin–orbit coupling rest on a further run, with no atom moved and the spins started along c. All the others leave it out. A small change in an actinide's spin doesn't show that the coupling matters little.", "The moments on neptunium are the spins alone, without the orbital moment, which opposes the spin and is usually as large or larger. The real moments on neptunium, and their order, may be quite different, or they may vanish.", "This is the lowest state found from seven collinear starts.", "With spin–orbit coupling a gap in r²SCAN+U is usually too narrow, so it needn't be nearer the real one than the gap without."], "caution": "Some of these results are doubtful; see the notes after them.", "structure": {"cell": {"a": 6.948, "c": 10.71}, "sites": [["Cs", "2b", 0, 0, 0], ["Rb", "2c", "1/3", "2/3", 0.25], ["Np", "2d", "2/3", "1/3", 0.25], ["F", "12i", 0.0672, 0.4062, 0.6402]], "relaxed_in": "r²SCAN+U (U = 1 eV on Np)", "starting_structure": "a calculated one from the Alexandria database"}, "values": {"magnetic_order": "ferromagnetic", "kind_of_order_is_decided_in_this_method": false, "net_moment_μB_per_formula_unit": 3.0, "magnetisation_T": 0.16, "site_moments_μB": {"Np": 2.58}, "with_spin_orbit": {"sizes_of_spin_moments_μB": {"Np": 2.45}, "net_spin_moment_μB_per_formula_unit": 2.87}, "without_it_on_the_same_k_points": {"sizes_of_spin_moments_μB": {"Np": 2.58}, "net_spin_moment_μB_per_formula_unit": 3.0}}, "ground_state": {"method": "r²SCAN+U", "program": "dft", "energy_above_hull_meV_per_atom": 51}, "notes_on_the_results": {"notes": ["The lowest orders that were compared lie within 1 meV per magnetic atom of each other, so in this method the crystal would order only below about 10 K, if at all, unless other pairs of spins couple more strongly.", "The magnetic order is undecided, since the lowest states are too close to rank with confidence. One of them has opposed spins and no net moment, and the values are for another.", "The electrons with a U may settle in several states, and this is the lowest that a search found in this cell. A run that starts from free atoms' orbitals, with high parallel spins, ends instead in a metal. That lies 108 meV per atom above the lowest state that a search of the orbitals finds, with both on a starting guess that a learned potential had relaxed and DFT hadn't."]}}